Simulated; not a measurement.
{"film": "amorphous InGaZnO₄ of low density (5.24 g/cm³)", "defect": "two H in an oxygen vacancy", "method": "Plane-wave PAW DFT in VASP 6.6.1, with the potentials In_d, Ga_d_GW, Zn, O and H, at 450 eV, in a periodic amorphous cell of about 72 metal atoms, made self-consistent at the one k-point (¼, ¼, ¼). Each run begins with a rough one in PBEsol, which in a charged cell gives a BRMIX warning, as it starts from neutral atoms. Every run is a single point at a structure that r²SCAN relaxed in our DFT code, in a cell that a learned potential had quenched. A defect's structure is a minimum from a search about one site. It needn't be the lowest there, nor its charge the stable one. The cell has one defect for about 100 O, and a uniform background cancels any charge. Its O are matched to the perfect film's by the least movement, which also names any vacant site, and a distance from the defect is from the nearest of that site and its H. r²SCAN and LAK are meta-GGAs, and HSE06 is a screened hybrid. A quadrupole coupling, as NMR sees it, is C_Q = eQV_zz/h, where V_zz is the largest principal value in size of the electric field gradient at the nucleus, with the atoms at rest and no spin. η is that tensor's asymmetry, from 0 to 1, and near 1 the sign of C_Q means little. Q is 2.85783 for ²H, −25.58 for ¹⁷O, 772 for ¹¹⁵In, 107 for ⁷¹Ga and 122 for ⁶⁷Zn, in mb (Pyykkö, Mol. Phys. 116, 1328, 2018), the last good to 8%. The cores are frozen, so their polarisation is left out. The atoms described are any H, any hydroxyl's O, the nearest metal to any H on metal and, where electrons are trapped, the nearby metal or pair of metals whose spheres gain most s electrons in r²SCAN. Beside an H, those must also match the metals that hold the electrons in our DFT code. If that leaves no O or no metal, the most changed one is added, which is that within 4 Å whose 1s level the defect moves most, up or down. In, Ga and Zn count as bonded to O within 2.65, 2.35 and 2.5 Å, and to H within 2.45, 2.2 and 2.25, and H to O within 1.3.", "film's_making": "The film is modelled by 8 cubic, periodic and stoichiometric cells of 168 atoms, with no surface and no hydrogen of their own. A learned potential cooled each from a melt, at 10 K/ps from 1,900 to 700 K, in a swollen box that it then released, which left it less dense, with wider voids. r²SCAN relaxed the cells to zero pressure, though a cube keeps a shear stress of about 1 GPa, and aged them: it put a vacancy (neutral, and +2) or a proton at each O, or a hydride beside each metal atom, relaxed, undid that and relaxed again, and kept any form that was over 0.04 eV lower with no O–O or metal–metal bond. A wider search can still find lower ones. A sputtered or ALD film isn't made so, and its structure may differ.", "known_errors": "Against PySCF's r²SCAN with all electrons in 11 small molecules, the gradients at In, Ga and Zn were on average 10 to 12% too small with the usual potentials, and 2 to 4% with semicore ones, which free the next s and p shells. With either they were about 4% too small at O, and 3% too large at H. In four cells of amorphous InGaZnO₄, semicore potentials raised In's by 10%, Ga's by 9% and Zn's by 4%. No value here is corrected for that. In five defects' cells with the usual potentials, a cutoff of 600 eV or four k-points moved an element's in r²SCAN by under 1% on average. No larger cell was tried, and no second code has repeated a film.", "lab_check": "Against seven measured couplings of Zn, Ga and O in crystalline oxides and hydroxides, r²SCAN's median miss was 20%, which misses our bar of 15%, LAK's 20% and HSE06's 18%. r²SCAN's were 20 to 26% too small at three Ga, 43% at the one Zn, and up to 17% too large at three O. With semicore potentials, which we tried afterwards, its median miss was 18%. We found none at In or H, or in a film.", "series": "Quadrupole couplings: pairs of H in oxygen vacancies in amorphous InGaZnO₄ of low density (5.24 g/cm³)", "cell": {"name": "cell 6, site 159", "atoms_with_no_defect": "In24 Ga24 Zn24 O96", "side_Å": 13.49, "film's_density_g/cm³": 5.24}, "charge": "0", "hydrogen_is": "two H on metals", "metals_about_the_vacant_site_in_the_perfect_film": "In2Ga", "atoms_within_4_Å_of_the_defect_or_described_below,_by_their_numbers_in_this_cell,_xyz_in_Å": "the vacant site: 0.04 0.23 -0.17; H 167: 0.00 0.00 0.00; H 168: -1.68 1.46 0.13; Ga 43: -2.02 2.96 -0.22; Ga 46: -1.24 -0.97 0.31; In 19: 2.01 0.39 0.92; In 9: 1.10 -0.24 -2.32; O 115: 2.07 1.30 -1.10; O 79: 2.25 -1.47 -0.05; O 135: -2.80 3.50 1.49; O 129: -0.45 -2.64 0.59; O 162: -3.73 2.98 -0.94; O 159: -0.61 3.75 -1.11; O 154: -2.36 -1.17 -1.11; O 76: -1.91 -0.76 2.01; In 21: -4.41 2.06 0.93; O 152: 1.07 0.16 2.79; O 124: 0.29 -2.13 -2.11; Ga 44: 1.02 -2.80 -0.56; O 119: -0.32 0.99 -3.13; Ga 28: -3.85 -0.18 -1.64; O 149: 1.74 2.57 1.34; O 98: -4.76 0.33 -0.13; In 5: 1.42 3.38 -0.65; O 146: -1.14 1.99 3.53; O 74: -3.37 0.86 -3.06; O 131: -4.25 0.96 2.69; Zn 60: -1.61 -2.04 -2.67; Ga 45: -3.53 -0.68 2.83; In 22: -0.89 -0.05 3.87", "nuclei": [{"nucleus": "²H of atom 167", "is": "an H on metal", "neighbours_(and_how_many_O_each_metal_has)": "Ga at 1.61 Å (3 O), In at 2.25 Å (5 O); nearest O at 2.68 and 2.69 Å; H at 2.23 Å", "C_Q_MHz": {"r²SCAN": 0.071, "LAK": 0.074, "HSE06": 0.072}, "η": {"r²SCAN": 0.12, "LAK": 0.12, "HSE06": 0.14}}, {"nucleus": "²H of atom 168", "is": "an H on metal", "neighbours_(and_how_many_O_each_metal_has)": "Ga at 1.58 Å (3 O); nearest O at 2.70 and 2.77 Å; H at 2.23 Å", "C_Q_MHz": {"r²SCAN": 0.077, "LAK": 0.08, "HSE06": 0.077}, "η": {"r²SCAN": 0.05, "LAK": 0.04, "HSE06": 0.05}}, {"nucleus": "¹⁷O of atom 115", "is": "the most changed O within 4 Å", "neighbours_(and_how_many_O_each_metal_has)": "Ga at 1.98 Å (5 O), In at 2.19 Å (4 O), In at 2.21 Å (5 O), In at 2.23 Å (5 O)", "from_the_defect_Å": 2.47, "in_the_perfect_film": "Ga at 1.89 Å (5 O), In at 2.16 Å (5 O), In at 2.26 Å (5 O), In at 2.26 Å (6 O)", "moved_from_there_Å": 0.24, "in_the_perfect_film_in_r²SCAN": {"C_Q_MHz": -2.41, "η": 0.77}, "C_Q_MHz": {"r²SCAN": 1.13, "LAK": 1.1, "HSE06": 1.19}, "η": {"r²SCAN": 0.73, "LAK": 0.82, "HSE06": 0.61}}, {"nucleus": "⁷¹Ga of atom 46", "is": "the nearest metal to an H on metal", "neighbours": "O at 1.82, 1.84 and 1.87 Å; H at 1.61 Å; nearest metal Ga at 3.04 Å", "from_the_defect_Å": 1.61, "in_the_perfect_film": "O at 1.82, 1.83, 1.85 and 1.87 Å; nearest metal Ga at 3.04 Å", "moved_from_there_Å": 0.05, "in_the_perfect_film_in_r²SCAN": {"C_Q_MHz": 12.6, "η": 0.35}, "C_Q_MHz": {"r²SCAN": 12.4, "LAK": 12.4, "HSE06": 12.7}, "η": {"r²SCAN": 0.19, "LAK": 0.22, "HSE06": 0.26}}, {"nucleus": "⁷¹Ga of atom 43", "is": "the nearest metal to an H on metal", "neighbours": "O at 1.84, 1.86 and 1.96 Å; H at 1.58 Å; nearest metal In at 2.80 Å", "from_the_defect_Å": 1.58, "in_the_perfect_film": "O at 1.80, 1.82, 1.91 and 1.96 Å; nearest metal Zn at 2.72 Å", "moved_from_there_Å": 0.85, "in_the_perfect_film_in_r²SCAN": {"C_Q_MHz": -24.9, "η": 0.79}, "C_Q_MHz": {"r²SCAN": 24.7, "LAK": 24.6, "HSE06": 25.4}, "η": {"r²SCAN": 0.14, "LAK": 0.11, "HSE06": 0.11}}], "other_atoms_within_4_Å": {"columns": "the atom (and its neighbours), its distance from the defect in Å, C_Q in MHz in the perfect film in r²SCAN, the same here in r²SCAN, LAK and HSE06, and η here in r²SCAN", "rows": ["In 19 (5 O and 1 H, was 6 O) 2.25 100 -129 -128 -137 0.61", "In 9 (4 O, was 5 O) 2.44 93 324 321 342 0.09", "O 79 (In2Ga) 2.69 3.98 3.92 3.58 4.19 0.85", "O 135 (In2GaZn) 2.70 2.45 2.60 2.54 2.71 0.12", "O 129 (InGa2) 2.74 4.88 4.77 4.35 5.00 0.28", "O 162 (InGaZn2) 2.77 3.68 4.74 4.51 4.93 0.40", "O 159 (InGaZn, was In2GaZn) 2.82 -4.23 -3.05 -2.81 -3.27 0.54", "O 154 (Ga2Zn) 2.86 5.35 5.32 4.90 5.51 0.61", "O 76 (InGa2) 2.87 5.06 5.14 4.84 5.32 0.66", "In 21 (5 O) 2.91 155 149 148 155 0.23", "O 152 (In4) 2.99 3.09 3.24 3.02 3.44 0.66", "O 124 (InGaZn) 3.01 5.18 5.46 5.15 5.59 0.19", "Ga 44 (4 O) 3.03 -18.2 -17.7 -17.7 -18.5 0.27", "O 119 (In2Ga) 3.08 5.43 5.00 4.52 5.29 0.71", "Ga 28 (4 O) 3.24 -14.2 -15.8 -15.9 -16.6 0.59", "O 149 (In3Zn) 3.27 -2.66 -2.36 -2.12 -2.58 0.93", "O 98 (InGaZn) 3.29 4.48 4.47 4.08 4.68 0.18", "In 5 (5 O) 3.47 -124 187 185 196 0.75", "O 146 (In3) 3.49 5.70 5.70 5.18 6.02 0.41", "O 74 (Ga2Zn) 3.66 5.17 5.30 4.90 5.48 0.63", "O 131 (InGa2) 3.67 5.11 5.09 4.72 5.33 0.24", "Zn 60 (4 O) 3.73 26.5 25.2 25.6 25.4 0.43", "Ga 45 (4 O) 3.91 13.7 14.6 14.5 15.2 0.69", "In 22 (6 O) 3.97 145 161 159 170 0.27"]}, "run_times": ["r²SCAN ground state, with core levels and field gradients, in VASP, 2 runs (168 to 169 atoms): 677 to 827 s each on 16 vCPUs (AMD EPYC).", "LAK ground state, with core levels and field gradients, in VASP (169 atoms): 1,390 s on 16 vCPUs (AMD EPYC).", "HSE06 ground state, with core levels and field gradients, in VASP (169 atoms): 2,933 s on 16 vCPUs (Intel Xeon)."]}